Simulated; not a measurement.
{"formula": "RbTl2VCl5", "space_group": "Immm", "property": "magnetic ground state among collinear orders", "method": {"name": "r²SCAN+U+rVV10 (U = 1 eV on V)", "program": "dft", "known_error": "On oxides and halides with a U in our tests, it told rightly whether a magnet has a net moment or is an antiferromagnet in 158 of 184, missed measured ordered moments by 0.3 μB on average, and gave an order to 10 of 11 that really have none. Its competing phases and elements may have used any of our builds. Put on one zero, their energies agreed within 0.13 meV per atom in nine of ten, but about one magnetic run in fifty ended in another state."}, "notes": ["The moments are spins alone, and a site's is that within a sphere whose radius is about 0.4 of its atom's shortest bond.", "The values with spin–orbit coupling rest on a further run, with no atom moved and the spins started along c. All the others leave it out.", "In our tests on five chlorides and bromides, the gap in r²SCAN with a U was up to 1.5 eV too narrow.", "With spin–orbit coupling a gap in r²SCAN+U+rVV10 is usually too narrow, so it needn't be nearer the real one than the gap without."], "caution": "Some of these results are doubtful; see the notes after them.", "values": {"magnetic_order": "antiferromagnetic", "kind_of_order_is_decided_in_this_method": true, "net_moment_μB_per_formula_unit": 0.0, "site_moments_μB": {"V": [2.44, -2.44]}, "with_spin_orbit": {"sizes_of_spin_moments_μB": {"V": 2.43}}, "without_it_on_the_same_k_points": {"sizes_of_spin_moments_μB": {"V": 2.44}}, "list_of_orders": [{"order": "the ground state's order (spins opposed in all of the V–V pairs at 4.86 Å, none at 7.17 Å and half at 8.67 Å)", "energy_meV_per_magnetic_atom": -22}, {"order": "spins opposed in all of the V–V pairs at 4.86 Å, all at 7.17 Å and half at 8.67 Å", "energy_meV_per_magnetic_atom": -22}, {"order": "spins opposed in none of the V–V pairs at 4.86 Å, none at 7.17 Å and all at 8.67 Å", "energy_meV_per_magnetic_atom": -0.1}, {"order": "spins opposed in none of the V–V pairs at 4.86 Å, all at 7.17 Å and half at 8.67 Å", "energy_meV_per_magnetic_atom": -0.1}, {"order": "parallel spins", "energy_meV_per_magnetic_atom": 0}]}, "structure": {"cell": {"a": 4.845, "b": 7.178, "c": 15.029}, "sites": [["Rb", "2a", 0, 0, 0], ["Tl", "4j", 0.5, 0, 0.2936], ["V", "2c", 0.5, 0.5, 0], ["Cl", "2d", 0.5, 0, 0.5], ["Cl", "8l", 0, 0.2446, 0.3811]], "relaxed_in": "r²SCAN+U+rVV10 (U = 1 eV on V)", "starting_structure": "a calculated one from the Alexandria database"}, "ground_state": {"method": "r²SCAN+U+rVV10", "program": "dft", "energy_above_hull_meV_per_atom": 41}, "notes_on_the_results": {"notes": ["By their coarse meshes of k-points, the list's energies can be several meV off.", "Spins are opposed in all of the V–V pairs at 4.84 Å. The spins form alternating (101) layers, 4.6 Å apart. The pairs that Cl bridges at over 140° are V–Cl–V at 4.84 Å (180°), all opposed.", "This is the lowest state found from six collinear starts. The list's distances and energies, per V, are from rougher runs with fewer k-points, on the structure relaxed from parallel spins. With the two compared states relaxed and with the full k-points, this state lies 23 meV per V below parallel spins. The list leaves out the state without moments, which lies at +2925."]}}